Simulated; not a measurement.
{"formula": "K2NbH6", "space_group": "P-62m", "property": "relaxed structure and formation energy", "method": {"name": "r²SCAN", "program": "dft", "known_error": "On compounds other than oxides and halides in our tests, it missed measured formation enthalpies by 0.06 eV per atom and volumes by 1.6% on average. Its competing phases and elements may have used any of our builds. Put on one zero, their energies agreed within 0.13 meV per atom in nine of ten, but about one magnetic run in fifty ended in another state."}, "notes": ["A learned potential took the relaxation's first steps, and DFT finished it. No distortion of lower symmetry was looked for, except any that an order of spins or orbitals brings, so the crystal may be unstable against one.", "The hull is built from a list of measured and predicted phases of these elements, in the same method. Most of those were relaxed by a learned potential and then loosely by DFT, which in a few left the potential's cell as it was.", "In our tests the cohesive energies of 22 transition metals missed by 0.4 eV per atom on average, and a compound carries its elements' errors in proportion.", "The formation energy leaves out zero-point energy, which matters with so much hydrogen.", "A label such as H1 counts that element's sites, in the structure's order.", "The formation energy is relative to bcc K, bcc Nb and H₂ molecules.", "Our list of phases has no other structure of this formula, so none was compared.", "Its gap is called direct or indirect in the zone of the magnetic cell, which is 4 times as large as the crystal's primitive cell and folds its bands.", "r²SCAN can choose the wrong magnetic order, or give one to a crystal that really has none."], "caution": "Some of these results are doubtful; see the notes after them.", "structure": {"cell": {"a": 6.254, "c": 3.211}, "sites": [["K", "2c", "1/3", "2/3", 0], ["Nb", "1b", 0, 0, 0.5], ["H", "3f", 0.1894, 0, 0], ["H", "3g", 0.7025, 0, 0.5]], "relaxed_in": "r²SCAN", "before_relaxation": {"source": "a calculated one, made by putting other elements into a structure from the Materials Project or the Crystallography Open Database and relaxing it with the learned potential PET-OMat", "space_group": "P-62m", "cell": {"a": 6.333, "c": 3.171}, "sites": [["K", "2c", "1/3", "2/3", 0], ["Nb", "1b", 0, 0, 0.5], ["H", "3f", 0.1894, 0, 0], ["H", "3g", 0.7054, 0, 0.5]]}}, "values": {"formation_energy_eV_per_atom": -0.229, "energy_above_hull_meV_per_atom": 55, "cohesive_energy_eV_per_atom": 2.69, "band_gap_eV": 0.33, "gap_is_direct": false, "least_direct_gap_eV": 0.65, "density_g_per_cm3": 2.7, "volume_Å3_per_atom": 12.09, "magnetic_order": "antiferromagnetic", "kind_of_order_is_decided_in_this_method": true, "net_moment_μB_per_formula_unit": 0.0, "dimensions_of_bonding": 3, "is_polar": false, "nearest_neighbours_Å": {"Nb–H": 1.86, "K–H": 2.65}, "neighbours": {"K": "9 H (3 at 2.65 and 6 at 2.73 Å)", "Nb": "9 H (3 at 1.86 and 6 at 2.00 Å)", "H1": "2 Nb at 2.00 Å (107° apart) and 2 K at 2.65 Å", "H2": "1 Nb at 1.86 Å and 4 K at 2.73 Å"}, "shortest_distances_of_other_pairs_Å": {"K–K": 3.21, "Nb–Nb": 3.21, "K–Nb": 3.95}, "lowest_mixture_of_other_formulas": [{"formula": "K2NbH7", "space_group": "C2/c", "share_of_atoms": 0.833, "formation_energy_eV_per_atom": -0.284, "structure_is_by_analogy": true}, {"formula": "KH", "space_group": "Fm-3m", "share_of_atoms": 0.111, "formation_energy_eV_per_atom": -0.292, "structure_is_from": "the Materials Project"}, {"formula": "NbH", "space_group": "Cccm", "share_of_atoms": 0.056, "formation_energy_eV_per_atom": -0.28, "structure_is_from": "OQMD"}], "energy_above_that_mixture_meV_per_atom": 55}, "notes_on_the_results": {"notes": ["Through its 9 H, Nb shares faces with 2 Nb. That count leaves out K.", "In its magnetic order, a distortion shifts atoms by up to 0.07 Å, which is averaged out in the structure that is given. Before that averaging, Nb has 9 H (3 at 1.86, 3 at 1.96 and 3 at 2.03 Å).", "Without a U, the gap in r²SCAN of a compound with moments on an open d shell can be several times too narrow."]}, "run_times": {"relaxation_and_ground_state": ["r²SCAN single point, 5 runs (9 atoms): from 10 s (128 k-points, spin-polarised) to 29 s (1,024 k-points, spin-polarised) on 4 vCPUs (Intel Xeon), summing to 88 s.", "r²SCAN single point, 7 runs (spin-polarised): from 7 s (36 atoms, 108 k-points) to 23 s (18 atoms, 288 k-points, light settings) on 16 vCPUs, summing to 2.0 min.", "r²SCAN relaxation, 6 runs (spin-polarised): from 13 s (9 atoms, 432 k-points, 7 steps) to 58 s (18 atoms, 180 k-points, 9 steps) on 16 vCPUs, summing to 3.5 min.", "r²SCAN single point with band energies, 3 runs (36 atoms, 108 k-points, spin-polarised): from 27 s (bands at 14 k-points) to 53 s (bands at 32 k-points) on 16 vCPUs (Intel Xeon), summing to 2.0 min.", "Together these used 2.1 vCPU-hours."]}}